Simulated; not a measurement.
{"formula": "LaRhPtSn2", "space_group": "P4/nmm", "property": "band gap", "method": {"name": "HSE06, without phonons or spin–orbit coupling", "program": "dft", "known_error": "In our tests HSE06 closed several narrow gaps, of up to 0.3 eV, and an optical one of 0.75 eV. A zero can also be false where the real crystal has a lower symmetry."}, "values": {"band_gap_eV": 0.0, "band_gap_with_spin_orbit_eV": null}, "structure": {"origin_choice": 2, "cell": {"a": 4.514, "c": 10.904}, "sites": [["La", "2c", 0.25, 0.25, 0.2461], ["Rh", "2a", 0.75, 0.25, 0], ["Pt", "2c", 0.25, 0.25, 0.6343], ["Sn", "2b", 0.75, 0.25, 0.5], ["Sn", "2c", 0.25, 0.25, 0.876]], "relaxed_in": "r²SCAN", "starting_structure": "a calculated one from the Open Quantum Materials Database"}, "ground_state": {"method": "r²SCAN", "program": "dft", "energy_above_hull_meV_per_atom": 0, "band_gap_eV": 0.0, "band_gap_with_spin_orbit_eV": 0.0, "magnetic_order": "none"}, "notes_on_the_results": {"notes": ["HSE06 with spin–orbit coupling wasn't run, since so plain a metal would have no gap with it either.", "The remaining notes are on the crystal's structure and ground state.", "The crystal's relaxation began in space group P2_1/m with 10 atoms in the primitive cell, and ended within 0.03 Å of the higher symmetry of space group P4/nmm."]}, "run_times": {"this_property": ["HSE06 single point with band energies (10 atoms, 72 k-points, bands at 7 k-points): 32 s on 16 vCPUs (AMD EPYC)."]}}